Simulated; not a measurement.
{"formula": "WMn3Pd12", "space_group": "P4/mmm", "property": "electric field gradients and quadrupole couplings", "method": {"name": "r²SCAN", "program": "our DFT code", "known_error": "In our tests on 74 crystals, none a known magnet or with a U, 83 quadrupole couplings lay typically 10% from the measured ones, but small ones can be far off, and in four salts with nearly degenerate d orbitals Fe's Mössbauer splittings were mostly 1.6 to 3 times too large."}, "notes": ["The gradients are for atoms at rest. Vzz is the tensor's principal value of largest size. A coupling is the size of eQVzz/h, for the isotope's tabulated quadrupole moment Q (Stone, IAEA, INDC(NDS)-0833, 2021). A site's number counts its element's sites in the structure's order.", "Spin–orbit coupling is left out, which can move the gradients at and beside W. In our tests it moved some heavy elements' by next to nothing, and Bi's in Bi₂Se₃ by over half.", "We haven't compared a gradient at W with measurement, so the known error doesn't cover it.", "The gradients are those of the magnetic state, whose order, uneven filling of the orbitals or slight distortion can give a site a gradient or an asymmetry that the structure's symmetry forbids. Where it makes a site's atoms differ, the largest is given. An NQR line leaves out the hyperfine field of that order, which would split it.", "The remaining notes are on the crystal's structure and ground state.", "r²SCAN can give a metal moments that are too large, or that the real one lacks, and can choose the wrong order."], "caution": "Some of these results are doubtful; see the notes after them.", "values": {"sites": {"W": {"Vzz_1e21_V_per_m2": -0.8, "asymmetry": 0.0}, "Mn1": {"Vzz_1e21_V_per_m2": -0.02}, "Mn2": {"Vzz_1e21_V_per_m2": 0.56, "asymmetry": 0.0, "Vzz_axis": "along c", "isotope": "55Mn", "quadrupole_coupling_size_MHz": 4.45, "highest_NQR_line_MHz": 1.34}, "Pd1": {"Vzz_1e21_V_per_m2": -8.0, "asymmetry": 0.0, "isotope": "105Pd", "quadrupole_coupling_size_MHz": 128, "highest_NQR_line_MHz": 38.3}, "Pd2": {"Vzz_1e21_V_per_m2": -1.87, "asymmetry": 0.0, "isotope": "105Pd", "quadrupole_coupling_size_MHz": 29.9, "highest_NQR_line_MHz": 8.97}, "Pd3": {"Vzz_1e21_V_per_m2": -3.39, "asymmetry": 0.0, "isotope": "105Pd", "quadrupole_coupling_size_MHz": 54.1, "highest_NQR_line_MHz": 16.2}, "Pd4": {"Vzz_1e21_V_per_m2": -6.4, "asymmetry": 0.22, "isotope": "105Pd", "quadrupole_coupling_size_MHz": 102, "highest_NQR_line_MHz": 30.3}, "Pd5": {"Vzz_1e21_V_per_m2": -2.52, "asymmetry": 0.5, "isotope": "105Pd", "quadrupole_coupling_size_MHz": 40.2, "highest_NQR_line_MHz": 11.5}}}, "structure": {"cell": {"a": 3.899, "c": 15.645}, "sites": [["W", "1a", 0, 0, 0], ["Mn", "1b", 0, 0, 0.5], ["Mn", "2g", 0, 0, 0.2542], ["Pd", "1c", 0.5, 0.5, 0], ["Pd", "1d", 0.5, 0.5, 0.5], ["Pd", "2h", 0.5, 0.5, 0.2479], ["Pd", "4i", 0, 0.5, 0.1204], ["Pd", "4i", 0, 0.5, 0.3751]], "relaxed_in": "r²SCAN", "starting_structure": "a calculated one from the Alexandria database"}, "ground_state": {"method": "r²SCAN", "program": "our DFT code", "energy_above_hull_meV_per_atom": 13, "magnetic_order": "ferromagnetic", "kind_of_order_is_decided_in_this_method": false}, "notes_on_the_results": {"notes": ["At Mn1, a coarser mesh of k-points changes the gradient by 61%.", "By Löwdin's projections, Mn1's d orbitals hold 5.43 electrons, and dxy + dx²−y² − (dxz + dyz)/2 − dz² is −0.01, with z along the axis of Vzz; Mn2's d orbitals hold 5.41 electrons, and dxy + dx²−y² − (dxz + dyz)/2 − dz² is +0.01, with z along the axis of Vzz. These counts move charge from anions to cations, so they compare only between sites with like neighbours, and to about 0.03 electron. A positive imbalance makes Vzz more positive, but uneven p orbitals, which aren't counted, often outweigh it.", "The gradient at Pd1, Pd2, Pd3, Pd4 and Pd5 is what is left of large parts that cancel. In our repeats of gradients over 0.3 × 10²¹ V/m² that passed our other checks, our DFT code's and VASP's sizes differed by over a quarter at 3 of 36 sites of Pd and 12 of 55 of Pt.", "At W, Pd1, Pd2, Pd3, Pd4 and Pd5, a coarser mesh of k-points may change the gradient by up to a quarter, or by 0.04 × 10²¹ V/m² where it is small.", "At Mn1 the asymmetry comes out as 0.00, with Vzz along c, and 55Mn's coupling and highest NQR line as 0.19 and 0.057 MHz. Only Vzz is given as a value, and it shows only that the gradient is near zero, since in a metal so small a one may be mostly the k-mesh's noise.", "The remaining notes are on the crystal's structure and ground state.", "The magnetic order is undecided, since the lowest states are too close to rank with confidence."]}, "run_times": {"this_property": ["Our DFT code, r²SCAN single point with electric field gradients, 2 runs (16 atoms, spin-polarised): 39 s (768 k-points) and 77 s (392 k-points) on 16 vCPUs.", "Our DFT code, r²SCAN single point (16 atoms, 1,152 k-points, spin-polarised): 83 s on 16 vCPUs (AMD EPYC).", "Together these used 53 vCPU-minutes."]}}